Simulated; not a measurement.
{"formula": "V2O5", "space_group": "Pnma", "property": "point defect", "of": {"defect": "Ti on V's site", "site": ["V", "4c", 0.0703, 0.25, 0.1064]}, "method": {"name": "r²SCAN+rVV10 supercell at one k-point, searched from several starting structures in PBEsol, corrected for its size, and set against HSE06's band edges", "program": "VASP 6.6.1, with our DFT code for the band edges and the permittivity, and pydefect 0.10.1 for the correction", "known_error": "Twenty-four acceptors' levels were 0.26 eV from measured ones on average, and mostly too deep; formation energies were 0.5 eV off for Schottky and Frenkel pairs, nearly all in halides, and a like calculation of neutral oxygen vacancies was 0.8 eV off."}, "notes": ["Charges from +3 to −1 were calculated, in a supercell of 84 atoms whose images lie 9.8 Å apart. There, at one mean-value k-point, away from Γ, VASP relaxed 19 defect structures with PBEsol, and then, with r²SCAN+rVV10, the best at each charge that the defect held. A relaxation stops, often at its first step in the second functional, once it is predicted to gain under 4 meV more in the first or 8 meV in the second, and that gain is counted. One that runs out of steps may have up to 50 meV left. The size correction (after Kumagai and Oba) uses a static permittivity of 7 to 21 by axis. Of two sites it is on the one that is lowest at a charge of −1, by 0.21 eV in PBEsol. Its other charges were started only there, and on another site its levels may differ.", "Where Ti has a partly filled d or f shell, its levels are less sure, since r²SCAN misplaces such a shell.", "This Ti has no valence electron left to give once the defect's charge is −1, so at +3 the further holes are on the host's atoms, some of which may have formed a new bond. Only the nearest neighbours are listed, so longer bonds may be left out. In such a compound of V, HSE06's gap may be too wide as well as too narrow, and the levels' depths err with it. The edges' error also passes into the formation energies of charged states, and of those with a shallow or localised carrier.", "The remaining notes are on the crystal's structure and ground state.", "In our tests on thirteen oxides of pentavalent V, the gap in r²SCAN was from 13% narrower than the measured one to 30% wider, and more often wider."], "caution": "Some of these results are doubtful; see the notes after them.", "values": {"host_band_gap_eV": 3.56, "stable_charges": null, "transition_levels": [{"charges": "+3/+2", "above_valence_band_eV": null, "below_conduction_band_eV": null}, {"charges": "+2/+1", "above_valence_band_eV": null, "below_conduction_band_eV": null}, {"charges": "+1/-1", "above_valence_band_eV": null, "below_conduction_band_eV": null}], "formation_energy_with_fermi_level_at_valence_band_top_eV": {"+3": null, "+2": -1.33, "+1": null, "0": 2.3, "-1": 3.64}, "formation_energy_with_fermi_level_in_mid_gap_eV": null, "growth_for_these_energies": {"chemical_potentials_from_elements_at_0_K_eV": {"Ti": -8.55, "V": -6.62}, "in_equilibrium_with": ["solid V₃O₇ from the Materials Project", "solid TiV₂O₇ from the Materials Project"]}, "unpaired_electrons": {"+3": 0, "+2": 1, "+1": 0, "-1": 0}, "capture_of_a_carrier": {"charge_before": 0, "captures": "electron", "zero_phonon_line_eV": 2.23, "relaxation_energy_eV": null, "mean_phonon_energy_meV": null, "huang_rhys_factor": null, "classical_barrier_to_nonradiative_capture_eV": null, "emission_peak_if_radiative_eV": null, "emission_width_at_300_K_eV": null}}, "structure": {"cell": {"a": 9.897, "b": 3.555, "c": 9.849}, "sites": [["V", "4c", 0.0703, 0.25, 0.1064], ["V", "4c", 0.374, 0.25, 0.0168], ["O", "4c", 0.0711, 0.25, 0.5372], ["O", "4c", 0.2441, 0.25, 0.1437], ["O", "4c", 0.2882, 0.25, 0.8826], ["O", "4c", 0.4359, 0.25, 0.544], ["O", "4c", 0.4955, 0.25, 0.2523]], "relaxed_in": "r²SCAN+rVV10", "starting_structure": "a calculated one from the Materials Project"}, "ground_state": {"method": "r²SCAN+rVV10", "program": "our DFT code", "energy_above_hull_meV_per_atom": 26, "magnetic_order": "none"}, "notes_on_the_results": {"notes": ["Aligned by the mean electrostatic potential, HSE06's valence-band top lies 0.63 eV below r²SCAN+rVV10's, and its conduction-band bottom 0.64 eV above r²SCAN+rVV10's, whose gap is 2.30 eV with the supercell's settings. Unless it is said below, a deep level stays put while those edges move, so its depth changes by that edge's shift.", "At a charge of −1, it has 4 O at 1.67 to 1.96 Å, where V had 4 O at 1.58 to 1.88 Å. At a charge of +2, with one unpaired electron and 89% of the atoms' spin on two O, it has 6 O at 1.87 to 1.99 Å, where V had 5 O at 1.58 to 1.99 Å, and lies 0.3 Å off the site, and 2 O atoms have moved 1.6 to 1.9 Å off their sites. At a charge of +3, it has 6 O at 1.88 to 2.20 Å, where V had 5 O at 1.58 to 1.99 Å, and 2 O atoms have moved 1.7 to 1.9 Å off their sites.", "At a charge of +1 it or the atoms near it can rearrange, but the best such structure that was found misses being stable by 0.40 eV where it comes nearest: it has 6 O at 1.86 to 2.10 Å, where V had 5 O at 1.58 to 1.99 Å, and lies 0.7 Å off the site, and one O atom has moved 1.2 Å off its site.", "By these energies the crystal can't form from O₂ at 1000 K and 1 bar (−1.10 eV for O), so the growth that needs the least of that gas is taken, whether or not it is the best.", "At a charge of 0 the defect can capture an electron from the conduction-band bottom, which frees 2.23 eV. The energy that the atoms then give to phonons is too sensitive to the small forces that were left on the initial structure, so it isn't given, and nor is what follows from it. Any error in HSE06's gap passes into these energies. This capture is at the level (0/−1), 1.33 eV above the valence-band top and 2.23 eV below the conduction-band bottom. That isn't among the levels above, since the state at a charge of 0 misses being stable by 0.32 eV where it comes nearest. In that state, with one unpaired electron and 62% of the atoms' spin on one O, it has 5 O at 1.82 to 2.01 Å, where V had 5 O at 1.58 to 1.99 Å. The electron is taken from its band's edge, though by this method it first traps itself in this crystal, by 0.22 eV, which would lower the zero-phonon line by as much.", "Where this defect's charge is +3 or +2, an atom has left its site, or a carrier lies some way off, so the defect has no clear centre. The size correction's point charge is then put at whichever of several places, among the defect's parts, makes the correction largest. One point charge describes so extended a defect only roughly, so those energies and their levels are less sure.", "The closed shell at a charge of +1 came out unstable beside a stable open one, from whose structure it wasn't started. So a lower form or spin of it may have been missed, and its energy and levels aren't settled. That charge may be the lowest in mid-gap, so the energy there isn't settled.", "These numbers aren't settled, and are only for information. The charges that came out stable are +3, +2 and −1. With the Fermi level at the valence-band top, the formation energy came out at 0.73 eV at a charge of +1. Counted from the valence-band top, the runs put the level (+2/−1) at 1.66 eV.", "With the Fermi level near enough to the valence-band top its energy may be below zero, and if so it would form until it had pushed the Fermi level back.", "At one or more charges, the potentials at the distant atoms, on which the correction for the supercell's size is aligned, disagree among themselves. So that correction is unusually uncertain there, and the values that it's likeliest to spoil aren't given.", "The remaining notes are on the crystal's structure and ground state.", "The crystal lies 26 meV per atom above another structure of this formula, one from our own calculations in space group P4/n."]}, "run_times": {"this_property": ["Our DFT code, r²SCAN single point (28 atoms, 32 k-points): 16 s on 4 vCPUs (AMD EPYC).", "Our DFT code, r²SCAN single point (28 atoms, 108 k-points): 9 s on 16 vCPUs (AMD EPYC).", "Our DFT code, r²SCAN single point with band energies, 3 runs (28 atoms, 32 k-points): from 8 s (bands at 30 k-points) to 13 s (bands at 67 k-points) on 16 vCPUs (AMD EPYC), summing to 29 s.", "Our DFT code, r²SCAN single point with band energies (28 atoms, 72 k-points, bands at 4 k-points): 19 s on 4 vCPUs (AMD EPYC).", "Our DFT code, HSE06 single point with band energies (28 atoms, 32 k-points, bands at 2 k-points): 3.0 min on 16 vCPUs (AMD EPYC).", "Our DFT code, r²SCAN DFPT Γ-point phonons, permittivity and Born charges with their ground state (28 atoms, 40 k-points, further k-points of its own for the field's response): 83 s on 16 vCPUs (AMD EPYC).", "pydefect, finite-size charge corrections, 22 runs: 2 to 3 s each on 4 vCPUs, summing to 55 s.", "Its runs, timed or not, include those on the perfect crystal, and any on an element, but not those behind its hull of competing phases."]}}